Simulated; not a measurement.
{"material": "amorphous Si₀.₉Al₀.₁O₁.₉₅ on monolayer WS₂", "family": "amorphous insulators on monolayer channels", "design": {"channel": "WS2", "host": "Si", "guest": "Al", "share": 0.1, "nitrogen": 0}, "what": "one periodic stack of amorphous Si₀.₉Al₀.₁O₁.₉₅ and monolayer WS₂, with two interfaces", "formula": "Al4W12H8O88S24Si39", "method": "A stack is periodic, with one perfect trigonal prismatic sheet of 12 formula units between the two faces of a film of the insulator. The film was melted and quenched alone by the learned potential PET-MAD, with every mass set to 25 u, and four hydrogens on each face, which extra anions balance (two H₂O in an oxide). Restraints kept it within 21 Å, the anions apart, and each hydrogen on an anion near its face. That potential, with D3's dispersion, laid the sheet on the film and set the stack's height. Then r²SCAN+rVV10 relaxed its atoms for up to about eight steps at Γ, and r²SCAN at one other k-point lined up the sheet and the film's middle by the potentials at their atoms. The insulator's edges are medians over 6 cells of the glass alone, which PET-MAD quenched and r²SCAN relaxed. They are from PBE0 with 1/ε∞ of exact exchange, in one snapshot of PET-MAD's zero-point and 300 K vibrations. The sheet is cut from the 2H crystal, as r²SCAN+rVV10 relaxes that. Its edges are the free sheet's in HSE06, each moved as spin–orbit coupling moves r²SCAN's. The code is our DFT code, but for the crystal, the spin–orbit shifts and the glass's ε∞, which are VASP's.", "check_against_measurements": {"summary": "This method failed its check, against 20 barriers for holes by photoemission on MoS₂ and WS₂ of one or more layers. A change of insulator was 1.31 eV off (root mean square), where 0.5 was allowed and predicting no change gives 1.28. The values were 1.0 eV off, and the worst, one each of TiO₂ and ZnO, 2.5 eV. Three changes of channel on silica were 0.95 eV off, against 0.57. Six conduction edges by internal photoemission were from 0.4 eV too low to 1.4 eV too high. These figures are from before hydrogen was tethered to the anions in the melt. The channel's gap, which the barrier for electrons subtracts, is unchecked, as are the density, the permittivity and the bonds.", "properties": {}}, "caveats": ["The barriers rest on the dipoles of the film's faces, which the potential and the assumed amount of hydrogen set, and the standard errors leave that out. The potential feels no long-range field, and nothing keeps a film unpolarised. So a stack's barriers are for the film's middle, between faces whose own can differ by 2 eV. An insulator that is grown on a sheet may meet it quite differently, and its screening of the sheet's gap isn't included.", "A stack has a gap if r²SCAN gives it over 0.3 eV at its one k-point. The others are averaged in, and the mean is unsound if they are the majority.", "By our own rule, a cell is partly crystallised if its cations' strongest Bragg peak is over half a perfect crystal's. Glassy ones have 0.15 to 0.4 of it, and some lie between.", "The hybrid's gaps of these glasses can miss those of real films by about 2 eV either way. Silica's is 9.9 eV against a measured 8.9 (Afanas'ev and Stesmans, 2000).", "The quick quench leaves defects in some films, such as molecules of water, or silicon with under four anions."], "against_photoemission": "This very pair wasn't compared. In the check's SiO₂ on monolayer WS₂, the barrier for holes is 0.97 eV above one group's measured value. In the check's SiO₂ on multilayer WS₂, the insulator's conduction edge over the channel's valence edge is 0.59 eV above one group's measured value, and the barrier for holes is 0.85 eV above one group's measured value. This design may miss by another amount.", "this_stack": {"electron_barrier_ev": 2.43, "hole_barrier_ev": 4.799, "r2scan_gap_at_one_k_point_ev": 2.486}, "mean_of_all_stacks": {"electron_barrier_ev": 2.832, "hole_barrier_ev": 4.398, "percent_with_a_gap": 87.5}, "partly_crystallised": false, "strongest_bragg_peak_of_the_cations": 0.244, "closest_pair_across_without_hydrogen": {"atoms": "S–O", "angstrom": 2.96}, "hydrogens_on_no_anion": 0, "oxygens_with_two_or_more_hydrogens": 0, "silicons_with_under_four_anions": 0, "quench_ps": 13.8, "structure_from_learned_potential": {"lattice_angstrom": [[10.97, 0.0, 0.0], [-5.485, 9.5, 0.0], [0.0, 0.0, 27.798]], "sites_fractional": [["W", 0.1739, 0.6746, 0.0474], ["S", 0.8412, 0.3407, 0.9922], ["S", 0.8401, 0.3407, 0.1036], ["W", 0.3399, 0.0077, 0.0468], ["S", 0.0071, 0.6737, 0.9912], ["S", 0.0068, 0.6752, 0.1032], ["W", 0.174, 0.1745, 0.0465], ["S", 0.8409, 0.841, 0.9902], ["S", 0.8401, 0.8427, 0.1019], ["W", 0.3414, 0.5079, 0.0469], ["S", 0.0077, 0.1754, 0.9904], ["S", 0.0068, 0.173, 0.1027], ["W", 0.5072, 0.8409, 0.0468], ["S", 0.173, 0.5073, 0.9916], ["S", 0.1747, 0.5077, 0.1033], ["W", 0.5074, 0.3414, 0.0463], ["S", 0.1734, 0.0073, 0.9905], ["S", 0.1735, 0.0085, 0.1029], ["W", 0.6743, 0.6744, 0.0466], ["S", 0.3404, 0.3417, 0.9902], ["S", 0.3413, 0.3414, 0.1023], ["W", 0.8406, 0.0081, 0.0462], ["S", 0.5079, 0.6746, 0.9907], ["S", 0.5081, 0.6749, 0.1029], ["W", 0.6734, 0.1739, 0.0472], ["S", 0.3399, 0.8403, 0.991], ["S", 0.341, 0.8419, 0.103], ["W", 0.8401, 0.5076, 0.0473], ["S", 0.5074, 0.1737, 0.9905], ["S", 0.5064, 0.1747, 0.1027], ["W", 0.0071, 0.8415, 0.0468], ["S", 0.6754, 0.5081, 0.9904], ["S", 0.6731, 0.508, 0.1028], ["W", 0.0072, 0.3401, 0.0475], ["S", 0.6731, 0.0079, 0.9905], ["S", 0.6742, 0.0073, 0.1028], ["O", 0.3878, 0.9533, 0.6341], ["O", 0.9257, 0.5328, 0.8169], ["Si", 0.6371, 0.7932, 0.8219], ["O", 0.9469, 0.9394, 0.3947], ["Si", 0.1159, 0.0231, 0.3864], ["O", 0.2648, 0.1462, 0.8805], ["O", 0.0466, 0.1544, 0.2812], ["O", 0.2982, 0.6216, 0.6243], ["O", 0.3772, 0.9195, 0.7572], ["O", 0.0908, 0.0932, 0.8106], ["Si", 0.6359, 0.8022, 0.2996], ["O", 0.1658, 0.115, 0.526], ["O", 0.6025, 0.9044, 0.4058], ["O", 0.3905, 0.1144, 0.5024], ["Al", 0.5245, 0.8382, 0.4602], ["Si", 0.2502, 0.2059, 0.5733], ["O", 0.3406, 0.6892, 0.4376], ["O", 0.1519, 0.1738, 0.7], ["Si", 0.5387, 0.9909, 0.6091], ["O", 0.2704, 0.573, 0.3542], ["O", 0.8053, 0.8817, 0.808], ["Si", 0.6853, 0.6886, 0.4801], ["O", 0.3041, 0.6908, 0.7169], ["Si", 0.9905, 0.5411, 0.4801], ["O", 0.0209, 0.8291, 0.8168], ["O", 0.6678, 0.5276, 0.672], ["O", 0.6285, 0.7916, 0.4922], ["Si", 0.4276, 0.0833, 0.7516], ["O", 0.3941, 0.3823, 0.6578], ["O", 0.7209, 0.8314, 0.2495], ["O", 0.7932, 0.2478, 0.2994], ["O", 0.1883, 0.2431, 0.1979], ["O", 0.0711, 0.4544, 0.4614], ["Si", 0.9121, 0.3916, 0.6749], ["O", 0.4526, 0.9139, 0.494], ["Si", 0.3035, 0.0347, 0.65], ["Si", 0.5125, 0.075, 0.5079], ["Si", 0.97, 0.933, 0.7947], ["O", 0.5956, 0.344, 0.4128], ["O", 0.9008, 0.6965, 0.3606], ["O", 0.57, 0.0943, 0.5634], ["Si", 0.8195, 0.0969, 0.673], ["O", 0.7995, 0.6888, 0.5164], ["Si", 0.2238, 0.3076, 0.6642], ["Si", 0.2232, 0.586, 0.4798], ["O", 0.3753, 0.3476, 0.5501], ["Si", 0.8637, 0.8355, 0.2315], ["O", 0.8819, 0.496, 0.524], ["O", 0.5395, 0.5264, 0.4831], ["O", 0.1565, 0.9507, 0.3433], ["O", 0.9642, 0.9881, 0.2054], ["Si", 0.1278, 0.9051, 0.2873], ["Si", 0.7605, 0.217, 0.7579], ["O", 0.6246, 0.8424, 0.8757], ["Si", 0.2674, 0.1351, 0.4791], ["O", 0.7292, 0.7876, 0.3404], ["O", 0.0233, 0.3044, 0.3493], ["O", 0.784, 0.0985, 0.7303], ["O", 0.6355, 0.1727, 0.4694], ["Si", 0.4358, 0.5045, 0.7931], ["O", 0.2022, 0.4262, 0.6903], ["O", 0.9785, 0.9208, 0.7369], ["O", 0.616, 0.9384, 0.3121], ["Si", 0.8112, 0.5768, 0.5505], ["Si", 0.0379, 0.0095, 0.6881], ["O", 0.6726, 0.0532, 0.6457], ["O", 0.4592, 0.4986, 0.379], ["Si", 0.9664, 0.6064, 0.3808], ["O", 0.4882, 0.6531, 0.2988], ["Al", 0.4807, 0.4042, 0.425], ["O", 0.5547, 0.1047, 0.3745], ["O", 0.1312, 0.9507, 0.6602], ["O", 0.5966, 0.1754, 0.7589], ["O", 0.3083, 0.5327, 0.5111], ["Si", 0.2598, 0.1773, 0.8235], ["O", 0.6623, 0.4564, 0.5754], ["Si", 0.4656, 0.6867, 0.6135], ["O", 0.3233, 0.5599, 0.7928], ["Si", 0.3826, 0.5271, 0.3352], ["O", 0.1849, 0.0186, 0.4371], ["O", 0.3472, 0.3484, 0.8164], ["O", 0.8808, 0.641, 0.6035], ["O", 0.9298, 0.2597, 0.6578], ["Si", 0.1268, 0.2569, 0.3264], ["O", 0.0651, 0.4267, 0.8563], ["O", 0.1457, 0.6703, 0.5002], ["Si", 0.7442, 0.5009, 0.6279], ["O", 0.491, 0.5, 0.7401], ["O", 0.3406, 0.6418, 0.8907], ["O", 0.5762, 0.6219, 0.8213], ["Si", 0.1019, 0.1105, 0.2335], ["O", 0.0565, 0.5424, 0.6712], ["Si", 0.6456, 0.2295, 0.4144], ["O", 0.8255, 0.2484, 0.8114], ["Si", 0.2788, 0.7022, 0.3825], ["O", 0.1652, 0.1809, 0.3686], ["O", 0.8086, 0.3675, 0.89], ["O", 0.5272, 0.8156, 0.786], ["O", 0.2237, 0.7093, 0.809], ["Al", 0.0578, 0.6995, 0.8107], ["Si", 0.3658, 0.7682, 0.7683], ["Si", 0.5467, 0.9576, 0.3622], ["O", 0.8994, 0.0069, 0.6631], ["O", 0.3788, 0.8471, 0.3557], ["O", 0.344, 0.1199, 0.7916], ["Si", 0.4283, 0.499, 0.5294], ["O", 0.1978, 0.0448, 0.2526], ["O", 0.1342, 0.6986, 0.3903], ["O", 0.3844, 0.1151, 0.6991], ["O", 0.5307, 0.6646, 0.6634], ["Si", 0.5203, 0.5202, 0.6836], ["O", 0.8057, 0.2802, 0.3974], ["O", 0.7344, 0.6957, 0.426], ["O", 0.1621, 0.2495, 0.6101], ["O", 0.8142, 0.7011, 0.196], ["O", 0.3284, 0.2858, 0.454], ["Si", 0.9081, 0.3927, 0.8431], ["O", 0.5059, 0.6084, 0.5724], ["Si", 0.2179, 0.5761, 0.6758], ["Al", 0.2284, 0.5632, 0.8429], ["O", 0.2764, 0.384, 0.3056], ["O", 0.9388, 0.4901, 0.3411], ["O", 0.8541, 0.365, 0.7294], ["O", 0.9601, 0.8258, 0.2741], ["Si", 0.8281, 0.7822, 0.3805], ["O", 0.7897, 0.3885, 0.6424], ["O", 0.9081, 0.5591, 0.4353], ["O", 0.5259, 0.843, 0.594], ["O", 0.1885, 0.8018, 0.2752], ["Si", 0.8877, 0.3245, 0.3462], ["O", 0.3224, 0.136, 0.6051], ["H", 0.2577, 0.3279, 0.2136], ["H", 0.8714, 0.6575, 0.1966], ["H", 0.7571, 0.1484, 0.2948], ["H", 0.2699, 0.8191, 0.2938], ["H", 0.305, 0.6053, 0.9222], ["H", 0.3515, 0.2062, 0.8971], ["H", 0.5296, 0.7824, 0.8884], ["H", 0.7565, 0.2717, 0.9009]]}, "structure_after_r2scan": {"lattice_angstrom": [[10.97, 0.0, 0.0], [-5.485, 9.5, 0.0], [0.0, 0.0, 27.798]], "sites_fractional": [["W", 0.1835, 0.681, 0.0469], ["S", 0.851, 0.3468, 0.9913], ["S", 0.8498, 0.347, 0.1035], ["W", 0.3497, 0.0138, 0.0465], ["S", 0.0168, 0.6802, 0.9901], ["S", 0.0162, 0.6812, 0.1031], ["W", 0.1832, 0.1806, 0.0463], ["S", 0.8504, 0.8474, 0.9892], ["S", 0.8493, 0.8484, 0.1016], ["W", 0.3508, 0.5144, 0.0465], ["S", 0.0173, 0.1817, 0.9896], ["S", 0.0157, 0.1789, 0.1027], ["W", 0.5167, 0.8474, 0.0464], ["S", 0.1823, 0.5135, 0.9909], ["S", 0.1842, 0.514, 0.1033], ["W", 0.5172, 0.3475, 0.0459], ["S", 0.1833, 0.0138, 0.99], ["S", 0.1829, 0.0141, 0.103], ["W", 0.6836, 0.6805, 0.0459], ["S", 0.35, 0.3475, 0.9897], ["S", 0.3512, 0.3477, 0.1023], ["W", 0.85, 0.0144, 0.0456], ["S", 0.517, 0.681, 0.9899], ["S", 0.5178, 0.6809, 0.1028], ["W", 0.6831, 0.1803, 0.0468], ["S", 0.3494, 0.847, 0.9901], ["S", 0.3506, 0.8478, 0.1031], ["W", 0.8499, 0.5138, 0.0466], ["S", 0.5167, 0.18, 0.9898], ["S", 0.5162, 0.181, 0.1029], ["W", 0.0166, 0.8476, 0.0462], ["S", 0.6844, 0.5138, 0.9895], ["S", 0.6825, 0.5137, 0.1025], ["W", 0.0168, 0.3464, 0.0471], ["S", 0.6826, 0.0145, 0.9897], ["S", 0.6839, 0.0135, 0.1028], ["O", 0.3805, 0.9473, 0.6331], ["O", 0.92, 0.5308, 0.8152], ["Si", 0.6309, 0.7925, 0.8204], ["O", 0.9494, 0.9379, 0.3956], ["Si", 0.1182, 0.0212, 0.3865], ["O", 0.2586, 0.1394, 0.8786], ["O", 0.049, 0.156, 0.2818], ["O", 0.293, 0.6146, 0.6238], ["O", 0.3675, 0.9145, 0.7563], ["O", 0.0854, 0.0917, 0.8089], ["Si", 0.6369, 0.8041, 0.3009], ["O", 0.1637, 0.1135, 0.5252], ["O", 0.6044, 0.906, 0.4072], ["O", 0.3907, 0.1151, 0.5034], ["Al", 0.5254, 0.8388, 0.4612], ["Si", 0.2458, 0.2033, 0.5729], ["O", 0.3411, 0.6899, 0.4385], ["O", 0.146, 0.1689, 0.6992], ["Si", 0.5331, 0.9857, 0.6097], ["O", 0.2695, 0.5735, 0.3556], ["O", 0.7989, 0.8798, 0.8059], ["Si", 0.6852, 0.6886, 0.4811], ["O", 0.2949, 0.6864, 0.7158], ["Si", 0.9922, 0.542, 0.4814], ["O", 0.0148, 0.8275, 0.8168], ["O", 0.6605, 0.522, 0.6718], ["O", 0.6274, 0.7906, 0.4936], ["Si", 0.4217, 0.0793, 0.7507], ["O", 0.388, 0.3795, 0.6575], ["O", 0.7216, 0.834, 0.251], ["O", 0.7944, 0.247, 0.302], ["O", 0.191, 0.2404, 0.198], ["O", 0.0723, 0.4548, 0.4627], ["Si", 0.9048, 0.3851, 0.6737], ["O", 0.452, 0.9144, 0.4942], ["Si", 0.2978, 0.0301, 0.6493], ["Si", 0.5121, 0.0751, 0.5089], ["Si", 0.9641, 0.9307, 0.7941], ["O", 0.5986, 0.3461, 0.4142], ["O", 0.8984, 0.6931, 0.3614], ["O", 0.568, 0.0917, 0.5644], ["Si", 0.8134, 0.091, 0.6733], ["O", 0.7999, 0.6888, 0.5173], ["Si", 0.2177, 0.3034, 0.6638], ["Si", 0.2246, 0.5869, 0.4807], ["O", 0.3719, 0.3457, 0.5504], ["Si", 0.8632, 0.8364, 0.2322], ["O", 0.8838, 0.4971, 0.5254], ["O", 0.5401, 0.5258, 0.4842], ["O", 0.1566, 0.9457, 0.3439], ["O", 0.9653, 0.9887, 0.2067], ["Si", 0.126, 0.9025, 0.2876], ["Si", 0.7554, 0.2129, 0.7576], ["O", 0.6207, 0.8465, 0.8734], ["Si", 0.268, 0.1346, 0.4791], ["O", 0.7295, 0.7891, 0.3419], ["O", 0.0251, 0.3018, 0.3515], ["O", 0.7816, 0.0949, 0.7307], ["O", 0.6365, 0.1738, 0.4711], ["Si", 0.4287, 0.5026, 0.7931], ["O", 0.1944, 0.4206, 0.6902], ["O", 0.9743, 0.9158, 0.7363], ["O", 0.6181, 0.9409, 0.3136], ["Si", 0.81, 0.5757, 0.5513], ["Si", 0.0322, 0.0044, 0.6876], ["O", 0.6647, 0.0458, 0.6469], ["O", 0.46, 0.5011, 0.3806], ["Si", 0.9674, 0.6065, 0.382], ["O", 0.4885, 0.6558, 0.3007], ["Al", 0.4822, 0.4052, 0.4259], ["O", 0.5561, 0.106, 0.3763], ["O", 0.1256, 0.9461, 0.6594], ["O", 0.5908, 0.1689, 0.7578], ["O", 0.3103, 0.5347, 0.512], ["Si", 0.2541, 0.1751, 0.8223], ["O", 0.6591, 0.4538, 0.5745], ["Si", 0.4614, 0.6827, 0.6141], ["O", 0.316, 0.5582, 0.7916], ["Si", 0.3828, 0.5288, 0.3367], ["O", 0.189, 0.0181, 0.437], ["O", 0.3395, 0.3468, 0.8164], ["O", 0.8753, 0.6378, 0.6048], ["O", 0.9221, 0.2529, 0.6567], ["Si", 0.1291, 0.2566, 0.3272], ["O", 0.0576, 0.4252, 0.8563], ["O", 0.1475, 0.6714, 0.5013], ["Si", 0.7374, 0.4959, 0.6278], ["O", 0.4842, 0.4949, 0.7403], ["O", 0.3392, 0.6407, 0.8884], ["O", 0.569, 0.621, 0.8209], ["Si", 0.1041, 0.1106, 0.2342], ["O", 0.0491, 0.5357, 0.669], ["Si", 0.6475, 0.2306, 0.4161], ["O", 0.82, 0.2464, 0.8109], ["Si", 0.2793, 0.7039, 0.3835], ["O", 0.1682, 0.1788, 0.3686], ["O", 0.7985, 0.3688, 0.8881], ["O", 0.5208, 0.8128, 0.7838], ["O", 0.2166, 0.7063, 0.8085], ["Al", 0.0515, 0.6979, 0.8108], ["Si", 0.3576, 0.7632, 0.7677], ["Si", 0.5483, 0.9591, 0.3636], ["O", 0.8933, 0.0012, 0.6627], ["O", 0.3807, 0.8486, 0.3571], ["O", 0.3395, 0.1209, 0.7895], ["Si", 0.4285, 0.4981, 0.5303], ["O", 0.1982, 0.0435, 0.254], ["O", 0.135, 0.7004, 0.3916], ["O", 0.3804, 0.1117, 0.6978], ["O", 0.5256, 0.6619, 0.6644], ["Si", 0.5139, 0.516, 0.684], ["O", 0.8078, 0.28, 0.3996], ["O", 0.7346, 0.6963, 0.4271], ["O", 0.1568, 0.2463, 0.6095], ["O", 0.8082, 0.7012, 0.1974], ["O", 0.3295, 0.2858, 0.4543], ["Si", 0.9008, 0.3913, 0.8426], ["O", 0.5059, 0.6057, 0.5737], ["Si", 0.2105, 0.5704, 0.6752], ["Al", 0.2214, 0.5601, 0.8425], ["O", 0.2783, 0.3857, 0.3072], ["O", 0.9419, 0.4888, 0.3432], ["O", 0.8476, 0.3595, 0.7282], ["O", 0.9582, 0.826, 0.2755], ["Si", 0.8285, 0.7816, 0.3814], ["O", 0.7822, 0.3823, 0.6413], ["O", 0.9095, 0.5602, 0.4367], ["O", 0.5201, 0.838, 0.5939], ["O", 0.1821, 0.7955, 0.275], ["Si", 0.8904, 0.3231, 0.3485], ["O", 0.3169, 0.1323, 0.6047], ["H", 0.2679, 0.325, 0.2112], ["H", 0.8719, 0.668, 0.1896], ["H", 0.7604, 0.1491, 0.2954], ["H", 0.2708, 0.817, 0.2891], ["H", 0.3107, 0.6061, 0.9206], ["H", 0.3442, 0.1972, 0.896], ["H", 0.5266, 0.7874, 0.8869], ["H", 0.7497, 0.2759, 0.9016]]}, "definitions": "The barrier for holes is the channel's valence edge less the insulator's, and that for electrons is the insulator's conduction edge less the channel's. By our own rule, the glass's valence edge passes over one filled level for every 20 anions, which in oxides usually puts it 0.2 to 0.7 eV under the highest, and with nitrogen can put it further. Its conduction edge passes over up to as many empty levels that are spread over fewer than ten atoms.", "run_times": ["r²SCAN and HSE06 on the channel in our DFT code, 2 runs (3 to 12 atoms): 22 to 28 s each on 16 vCPUs (AMD EPYC, Intel Xeon).", "melt, quench and vibrations of the glass with PET-MAD, 6 runs (118 atoms): 2,426 to 2,746 s each on 4 vCPUs (AMD EPYC).", "r²SCAN relaxation of the glass in our DFT code, 6 runs (118 atoms): 82 to 181 s each on 16 vCPUs (AMD EPYC, Intel Xeon).", "levels of the glass in our DFT code, once with HSE06 and twice with dielectric-dependent PBE0, 6 runs (118 atoms): 219 to 574 s each on 16 vCPUs (AMD EPYC, Intel Xeon).", "melt and quench of the film with PET-MAD, 16 runs (139 atoms): 1,039 to 2,662 s each on 4 vCPUs (AMD EPYC, Intel Xeon).", "relaxation of the sheet on the film with PET-MAD and D3, 16 runs (175 atoms): 372 to 1,192 s each on 4 vCPUs (AMD EPYC).", "r²SCAN+rVV10 relaxation of the stack in our DFT code, 16 runs (175 atoms): 63 to 124 s each on 16 vCPUs (AMD EPYC, Intel Xeon)."]}